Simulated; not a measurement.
{"reaction": "Co(C5Me5)2 → Co(C5Me5) + C5Me5", "what": "Loss of C5Me5 from bis(pentamethylcyclopentadienyl)cobalt as a radical, in the gas", "ligands": {"C5Me5": "pentamethylcyclopentadienyl"}, "about": "Each species is calculated as one uncharged molecule in vacuum, in its lowest form found, whatever its form in a real solid, liquid or vapour. Molecules are chosen to fill series, and some have never been made.", "series": ["Loss of C5Me5 from M(C5Me5)2 as a radical, in the gas", "Loss of X from CoX2 as a radical, in the gas"], "method": {"program": "The DFT code, in Gaussian basis sets, with all electrons and scalar relativity (X2C).", "structures": "Shapes, conformers and spins were searched with the learned potential OrbMol-v2. The lowest few of each spin were then relaxed in PBE0-D3(BJ), which also gave the harmonic vibrations. That used x2c-TZVPPall on C and H, and the energies' basis on other atoms.", "energies": "Single points on those structures, each with a search for lower electronic states, in x2c-TZVPPall (quadruple zeta from K on) with added diffuse functions, and with no counterpoise correction. Open shells are unrestricted, and so is a singlet where that lowers it. Each species has the spin that is lowest in ωB97M-V, which is the main method. ωB97M(2) is a double hybrid. Its second-order term can fail badly for a partly filled d shell, above all in the first row.", "thermal_terms": "An ideal gas at 1 bar, of rigid rotors with PBE0-D3(BJ)'s unscaled harmonic vibrations. The entropy of modes under about 100 cm⁻¹ is damped by Grimme's formula. Only one conformer counts, so entropies and free energies of floppy molecules are rough. All the methods share these terms, and the spin–orbit shift.", "charges_and_bond_orders": "Intrinsic charges and spin populations come from the DFT code's own form of intrinsic atomic orbitals, and bond orders are Wiberg–Mayer indices in similar orbitals.", "spin_orbit_coupling": "Only degenerate radicals' first-order lowering is counted, from their PBE0 orbitals, or for a free atom from the DFT code's built-in PBE atom."}, "check_against_measurements": "This reaction counts as unchecked, as the check had too few cases like it. On 30 measured transition metals' bond enthalpies (nearly all to F, Cl or methyl, and none of them to Zr or Hf), ωB97M-V is off by a mean of 18 kJ/mol (4.8%), and passes the marks that were set beforehand.", "check_of_the_search": "Of 139 random reactions that were searched again, with 2.5 times the effort and other random starts, 0 of 263 species and 2 of 32 saddles came out over 4 kJ/mol lower. The largest fall in a barrier was 41 kJ/mol (13%). The reaction enthalpies moved by a mean of 0.1 kJ/mol (0.04%). That leaves out 1 whose repeat hadn't ended.", "doubts": ["Some of these results are doubtful; see the notes after them."], "products_less_reactants": {"enthalpy_at_298_K_kJ_per_mol": {"ωB97M-V": 378.9, "PBE0-D3(BJ)": 367.7, "r²SCAN-D4": 407.2, "ωB97M(2)": 497.4}, "agreement": "The 4 values agree on its sign. They span 130 kJ/mol, or 34% of ωB97M-V's.", "its_parts_kJ_per_mol": {"ωB97M-V electronic energy": 392.4, "spin–orbit shift": 0.0, "PBE0-D3(BJ) zero-point energy": -15.2, "heating to 298 K": 1.7}, "PBE0-D3(BJ)_entropy_at_298_K_J_per_mol_K": 212, "ωB97M-V_Gibbs_energy_at_1_bar_kJ_per_mol": {"298 K": 316, "500 K": 271, "700 K": 228}, "D3(BJ)_dispersion's_part_of_PBE0's_value_kJ_per_mol": 47.4}, "the_broken_bond_in_PBE0-D3(BJ)": {"ligand": "C5Me5", "binds": "by 5 of its 5 possible donor atoms", "distances_Å": {"Co–C": [2.06, 2.086, 2.096, 2.126, 2.127]}, "sum_of_those_bonds'_orders": 1.17, "ligand's_intrinsic_charge_e": -0.45, "ligand's_Bader_charge_e": -0.36, "electronic_energy_to_part_the_unrelaxed_fragments_kJ_per_mol": 407, "their_relaxation_afterwards_kJ_per_mol": {"the rest": -9, "the ligand": -16}}, "ceilings_on_the_rate": {"method": "A rough ceiling, as no path was searched: the equilibrium constant, times the rate at which the two products would rejoin if every collision of hard spheres 5 Å across did so, and at most kT/h. A barrier to rejoining, a change of spin or the need to line up makes the real rate lower, perhaps by powers of ten. It's the forward rate alone, in the high-pressure limit, so a small molecule at a reactor's pressure can be far slower, and a surface far faster. The rates aren't checked against measurements, and an error of 10 kJ/mol changes one 8-fold at 300 °C. The methods share their entropies, whose error can be tenfold too, and isn't in the spread.", "200 °C": {"log10_of_the_rate_per_s": {"ωB97M-V": -21.0, "PBE0-D3(BJ)": -19.7, "r²SCAN-D4": -24.1, "ωB97M(2)": -34.1}, "spread_across_methods_in_powers_of_ten": 14.3, "in_ωB97M-V": {"set_by": "the products' parting", "ΔH_kJ_per_mol": 377, "log10_of_the_prefactor_of_exp(−ΔH/RT)_per_s": 20.7}}, "300 °C": {"log10_of_the_rate_per_s": {"ωB97M-V": -13.7, "PBE0-D3(BJ)": -12.7, "r²SCAN-D4": -16.3, "ωB97M(2)": -24.5}, "spread_across_methods_in_powers_of_ten": 11.8, "in_ωB97M-V": {"set_by": "the products' parting", "ΔH_kJ_per_mol": 376, "log10_of_the_prefactor_of_exp(−ΔH/RT)_per_s": 20.6}}, "400 °C": {"log10_of_the_rate_per_s": {"ωB97M-V": -8.6, "PBE0-D3(BJ)": -7.7, "r²SCAN-D4": -10.8, "ωB97M(2)": -17.8}, "spread_across_methods_in_powers_of_ten": 10.1, "in_ωB97M-V": {"set_by": "the products' parting", "ΔH_kJ_per_mol": 375, "log10_of_the_prefactor_of_exp(−ΔH/RT)_per_s": 20.5}}}, "species": [{"species": "Co(C5Me5)2", "name": "bis(pentamethylcyclopentadienyl)cobalt", "formula": "C20H30Co", "spin": "doublet", "⟨S²⟩_in_ωB97M-V": 0.77, "spins_tried": ["doublet", "quartet"], "starts_relaxed": {"by the learned potential": 66, "by DFT, until clearly higher": 2}, "in_PBE0-D3(BJ)": {"bonds_to_the_centre": [{"ligand": "C5Me5", "count": 2, "binds": "by 5 of its 5 possible donor atoms", "distances_Å": {"Co–C": [2.06, 2.086, 2.096, 2.126, 2.127]}, "sum_of_those_bonds'_orders": 1.17, "ligand's_intrinsic_charge_e": -0.45}], "angles_degrees": {"C5Me5–Co–C5Me5": [180]}, "centre's_charge_e": {"intrinsic": 0.89, "Bader": 0.72}, "centre's_intrinsic_spin_population": 0.88, "dipole_moment_D": 0.0, "highest_filled_level_eV": -3.61, "orbital_gap_eV": 3.07, "zero_point_energy_kJ_per_mol": 1165.1, "entropy_at_298_K_J_per_mol_K": 694, "strongest_harmonic_infrared_bands_[cm⁻¹,km/mol]": [[1044, 58], [1498, 34], [3035, 489], [3097, 91], [3128, 163]], "atoms_Å": "Co 0.000 0.000 0.000; C 3.159 0.089 0.577; C 1.801 0.644 0.834; C 1.191 1.723 0.091; C 1.823 2.439 -1.051; C -0.054 2.013 0.681; C -1.016 3.070 0.265; C -0.251 1.070 1.743; C -1.427 1.036 2.657; C 0.935 0.285 1.889; C 1.177 -0.751 2.930; H 3.392 0.078 -0.489; H 3.930 0.690 1.069; H 3.253 -0.931 0.949; H 1.075 2.902 -1.697; H 2.489 3.234 -0.701; H 2.421 1.766 -1.665; H -0.883 3.988 0.847; H -0.893 3.332 -0.787; H -2.049 2.748 0.404; H -1.287 1.720 3.500; H -2.342 1.337 2.145; H -1.587 0.040 3.070; H 1.605 -0.317 3.839; H 0.252 -1.254 3.217; H 1.871 -1.517 2.578; C 1.004 -3.075 -0.251; C 0.048 -2.015 -0.675; C -1.198 -1.717 -0.092; C -1.837 -2.428 1.050; C -1.800 -0.639 -0.841; C -3.157 -0.078 -0.592; C -0.928 -0.287 -1.892; C -1.161 0.748 -2.937; C 0.255 -1.076 -1.739; C 1.434 -1.050 -2.647; H 2.039 -2.759 -0.387; H 0.869 -3.994 -0.832; H 0.874 -3.334 0.800; H -2.438 -1.750 1.658; H -1.094 -2.888 1.703; H -2.502 -3.223 0.700; H -3.929 -0.679 -1.084; H -3.394 -0.060 0.473; H -3.246 0.941 -0.970; H -0.232 1.246 -3.221; H -1.852 1.518 -2.591; H -1.586 0.314 -3.847; H 2.345 -1.357 -2.132; H 1.293 -1.731 -3.492; H 1.603 -0.054 -3.059"}}, {"species": "Co(C5Me5)", "name": "(pentamethylcyclopentadienyl)cobalt", "formula": "C10H15Co", "spin": "triplet", "⟨S²⟩_in_ωB97M-V": 2.017, "spins_tried": ["singlet", "triplet", "quintet"], "electronic_energies_of_other_low_spins_over_this_one_kJ_per_mol": {"quintet": {"ωB97M-V": 10.7, "PBE0-D3(BJ)": -6.0, "r²SCAN-D4": -6.5, "ωB97M(2)": 38.1}, "broken-symmetry singlet (a mixture of spins, with ⟨S²⟩ = 1.01 in ωB97M-V)": {"ωB97M-V": 53.4, "PBE0-D3(BJ)": 50.1, "r²SCAN-D4": 39.3, "ωB97M(2)": 37.2}}, "starts_relaxed": {"by the learned potential": 58, "by DFT, until clearly higher": 3}, "in_PBE0-D3(BJ)": {"bonds_to_the_centre": [{"ligand": "C5Me5", "count": 1, "binds": "by 5 of its 5 possible donor atoms", "distances_Å": {"Co–C": [2.074, 2.075, 2.075, 2.075, 2.075]}, "sum_of_those_bonds'_orders": 1.21, "ligand's_intrinsic_charge_e": -0.78}], "centre's_charge_e": {"intrinsic": 0.78, "Bader": 0.56}, "centre's_intrinsic_spin_population": 1.79, "dipole_moment_D": 2.26, "highest_filled_level_eV": -4.79, "orbital_gap_eV": 2.72, "zero_point_energy_kJ_per_mol": 579.4, "entropy_at_298_K_J_per_mol_K": 466, "strongest_harmonic_infrared_bands_[cm⁻¹,km/mol]": [[1039, 46], [1464, 46], [3026, 305], [3089, 76], [3119, 110]], "atoms_Å": "Co 0.000 0.000 0.000; C 2.932 -1.398 0.067; C 2.057 -0.195 0.183; C 1.739 0.717 -0.876; C 2.226 0.626 -2.283; C 0.984 1.799 -0.316; C 0.550 3.028 -1.041; C 0.836 1.556 1.089; C 0.221 2.489 2.077; C 1.499 0.323 1.397; C 1.693 -0.247 2.762; H 2.857 -1.859 -0.919; H 2.673 -2.159 0.806; H 3.986 -1.143 0.224; H 2.352 -0.410 -2.602; H 1.536 1.103 -2.981; H 3.197 1.120 -2.402; H 0.337 2.824 -2.092; H -0.351 3.460 -0.602; H 1.325 3.803 -1.014; H -0.193 1.955 2.934; H -0.587 3.074 1.633; H 0.957 3.201 2.466; H 1.785 -1.335 2.736; H 2.603 0.142 3.232; H 0.860 -0.004 3.424"}}, {"species": "C5Me5", "name": "pentamethylcyclopentadienyl radical", "formula": "C10H15", "smiles": "C[C]1C(C)=C(C)C(C)=C1C", "spin": "doublet", "⟨S²⟩_in_ωB97M-V": 0.767}], "notes_on_the_results": {"doubts": ["The reaction energy by ωB97M(2) lies 90 kJ/mol outside the range of ωB97M-V, PBE0-D3(BJ) and r²SCAN-D4. Either side may be wrong, as where one determinant describes a species badly.", "The methods disagree on the spin of Co(C5Me5): the quintet is lower in PBE0-D3(BJ) and r²SCAN-D4. Every value is for the triplet."]}, "run_times": ["search over shapes, conformers and spins, with the learned potential OrbMol-v2, 3 runs (25 to 51 atoms): 55 to 1,290 s each on 4 vCPUs (AMD EPYC).", "PBE0-D3(BJ) relaxations and vibrations, in the DFT code (51 atoms): 1,931 s on 32 vCPUs (AMD EPYC).", "single points in four functionals, with PBE0's charges and bond orders, in the DFT code (51 atoms): 1,109 s on 32 vCPUs (AMD EPYC).", "PBE0-D3(BJ) relaxations and vibrations, in the DFT code (26 atoms): 2,138 s on 16 vCPUs (AMD EPYC).", "single points in four functionals, with PBE0's charges and bond orders, in the DFT code, 3 runs (26 atoms): 574 to 1,269 s each on 16 vCPUs (AMD EPYC).", "PBE0-D3(BJ) relaxations and vibrations, in the DFT code (25 atoms): 180 s on 8 vCPUs (AMD EPYC).", "single points in four functionals, with PBE0's charges and bond orders, in the DFT code (25 atoms): 133 s on 8 vCPUs (AMD EPYC).", "PBE0-D3(BJ) single points of the two unrelaxed fragments, in the DFT code (26 atoms): 41 s on 16 vCPUs (AMD EPYC)."]}